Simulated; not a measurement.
{"formula": "Ba6BiSb2P", "space_group": "P2_1/c", "property": "spin–orbit splittings at the band edges", "method": {"name": "r²SCAN with spin–orbit coupling", "program": "dft", "known_error": "In our tests on 11 semiconductors with no atom heavier than tellurium, r²SCAN's split-off energies were typically 5% under the measured ones (in Carrier and Wei, arXiv:cond-mat/0403409), while its gaps are usually too narrow, and its spin splittings have had only one test against measurement (Sakano et al., arXiv:1205.3005)."}, "notes": ["The bands, and so the gap, were made self-consistent with spin–orbit coupling, with no atom moved.", "The crystal has an inversion, which with time reversal keeps every level twofold, so no band's spins are split.", "Coordinates of k are in the reciprocal axes of the conventional cell.", "The remaining notes are on the crystal's structure and ground state.", "Without spin–orbit coupling, the gap in r²SCAN+rVV10 of a compound of Pb, Bi or Po can be far wider than the real one, as it is in PbTe and Bi₂Te₃.", "With spin–orbit coupling a gap in r²SCAN+rVV10 is usually too narrow, so it needn't be nearer the real one than the gap without."], "values": {"r²SCAN_gap_without_the_coupling_eV": 1.03, "r²SCAN_gap_with_the_coupling_eV": 0.78, "valence_top_at": "zone-boundary point k = (0.5, 0.5, −0.5)", "conduction_bottom_at": "Γ", "valence_spin_splitting_meV": 0, "valence_spin_splitting_coefficient_α_eV_Å": 0, "conduction_spin_splitting_meV": 0, "conduction_spin_splitting_coefficient_α_eV_Å": 0}, "structure": {"cell": {"a": 8.421, "b": 9.082, "c": 14.518, "beta": 125.22}, "sites": [["Ba", "4e", 0.1284, 0.1771, 0.4326], ["Ba", "4e", 0.2543, 0.6977, 0.4262], ["Ba", "4e", 0.4099, 0.0759, 0.2615], ["Bi", "2a", 0, 0, 0], ["Sb", "4e", 0.22, 0.0816, 0.7485], ["P", "2d", 0.5, 0, 0.5]], "relaxed_in": "r²SCAN+rVV10", "starting_structure": "a calculated one from the Alexandria database"}, "ground_state": {"method": "r²SCAN+rVV10", "program": "dft", "energy_above_hull_meV_per_atom": 67, "magnetic_order": "none"}, "notes_on_the_results": {"notes": ["Without the coupling, neither edge is a threefold level that lies clear of the other bands, so no split-off energy is given."]}, "run_times": {"this_property": ["r²SCAN single point (20 atoms, 12 k-points): 16 s on 4 vCPUs (AMD EPYC).", "r²SCAN single point (20 atoms, 54 k-points): 18 s on 16 vCPUs (AMD EPYC).", "r²SCAN single point with band energies, 2 runs (20 atoms, 12 k-points): 17 s (bands at 27 k-points) and 28 s (bands at 55 k-points) on 16 vCPUs (AMD EPYC).", "r²SCAN+SOC single point with band energies (20 atoms, 12 k-points, with a search for the band edges over many further k-points): 33 s on 16 vCPUs (AMD EPYC).", "Together these used 27 vCPU-minutes."]}}